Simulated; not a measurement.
{"subject": "Segregation of H as an interstitial to the coincidence interface of B20 CoSi(001) with TiN(001)", "series": ["Guests as interstitials at the coincidence interface of B20 CoSi(001) with TiN(001), in which the guest changes", "H as an interstitial at the interfaces of CoSi (B20), in which the other material or the faces that meet changes"], "method": "Plane-wave PAW r²SCAN, at a cutoff of 510 eV, with no spin–orbit coupling, zero-point energy or entropy. The periodic cell has 168 sites and one guest for every 0.77 nm² of the interface, 8.8 Å from its images. Its size is fixed, and its second interface, whose atoms are held, is 13.8 Å away across the CoSi. The learned potential PET-MAD proposed forms at the interface from 66 starts. r²SCAN relaxed 11 of those forms, mostly the likeliest to be lowest. The perfect crystal, in a cell of 128 sites, was searched likewise. Throughout, the perfect crystal included, the guest is an added atom. It may prefer another sort of site, which isn't compared here. A guest beside a vacancy wasn't tried, and a large one may lie lower there. Nor was it tried on the sites of the TiN or inside that, where it may lie lower. Relaxations ran to 0.015 eV/Å, looser than the program's default, on 5 k-points with a Gaussian smearing of 0.25 eV. Each energy is a single point on 33 k-points, at a smearing of 0.15 eV, with a search for lower electronic states, extrapolated to no smearing. In those the program solves a few k-points and interpolates to the rest, which isn't its default, and the search's trials take a coarser mesh. The other cells' meshes are about as dense. The other methods are such single points on r²SCAN's lowest structures, scaled to their own volume of CoSi: PBEsol (480 eV, lengths × 1.0007) and RPBE (480 eV, lengths × 1.0174). Neighbours are an element's atoms up to 1.25 times as far as its nearest. A segregation energy is a form's energy less that of the guest's lowest form in the perfect crystal, so a negative one means that the interface binds it. Whether the guest would dissolve or precipitate isn't tested.", "known_errors": "In our tests on 6 cases at interfaces, twice the area moved the lowest segregation energy by 0.04 eV on average (8% of the mean size, and at most 0.11 eV), and the change in the work of separation by 0.07 eV on average (8% of the mean size, and at most 0.18 eV). Harder searches on other potentials found a form over 0.05 eV lower, in the bulk or at the interface, in none of 20 random cases, and on the faces in 4 of 20. None of those tests had a compound wire or SiO2. An added guest in a conducting compound has many forms. ", "lab_check": "Too few measurements could be compared to pass or fail our segregation energies at interfaces. Against the only one, a loosely measured enthalpy at Al's interface with Al₂O₃, r²SCAN bound the guest too weakly, by 57% of the measured size.", "clean_interface": {"method": "r²SCAN", "surface_cells_of_wire_and_partner": [4, 9], "angle_between_their_shortest_lattice_vectors_deg": 0.0, "wire_strain_percent": 0, "partner_principal_strains_percent": [-2.4, -2.4], "wire_thickness_A": 13.8, "partner_thickness_A": 9.1, "wire_atoms_in_a_full_layer": 16, "wire_atoms_added_at_the_interface": 0, "wires_outer_layers": [{"atoms": 16, "spacing_from_the_partners_first_layer_A": 2.68}], "pairs_across_the_interface": {"Co-N": {"shortest_A": 2.12, "within_2.36_A": {"pairs_per_nm2": 2.6, "mean_A": 2.17}}, "Co-Ti": {"shortest_A": 2.52, "within_3.43_A": {"pairs_per_nm2": 20.8, "mean_A": 2.92}}, "Si-N": {"shortest_A": 2.31}, "Si-Ti": {"shortest_A": 2.54, "within_3.25_A": {"pairs_per_nm2": 14.3, "mean_A": 2.78}}}, "work_of_separation_J_m2": 1.19, "work_of_parting_one_layer_within_the_wire_J_m2": 2.92, "doubts": ["Some of these results are doubtful; see the notes after them."], "found_by": "learned potentials' searches over translations and the number of the wire's formula units, with the lowest forms relaxed in r²SCAN. The orientation and termination were chosen, and the interface was kept sharp.", "notes_on_the_results": {"doubts": ["It has an electronic state 0.11 eV a cell below the one in which it was relaxed."]}}, "doubts": ["Some of these results are doubtful; see the notes after them."], "in_the_perfect_crystal": [{"form": "interstitial", "r²SCAN": {"nearest_site_of_the_clean_cell_A": 1.65, "guest_to_neighbours_A": {"Co": [1.65, 1.65, 1.65], "Si": [2.07, 2.07, 2.07, 2.31]}, "guest_Voronoi_volume_A3": 6.2, "largest_move_of_the_host_A": 0.09, "guest_Bader_charge_e": -0.28}}, {"form": "interstitial", "r²SCAN": {"nearest_site_of_the_clean_cell_A": 1.39, "guest_to_neighbours_A": {"Co": [1.44], "Si": [1.76, 1.76, 1.76]}, "guest_Voronoi_volume_A3": 6.5, "largest_move_of_the_host_A": 0.14, "guest_Bader_charge_e": -0.65, "above_the_lowest_eV": 1.13}}], "at_the_interface": [{"form": "interstitial, 0.8 Å from the plane", "such_places_per_nm2": 1.3, "r²SCAN": {"nearest_site_of_the_clean_cell_A": 1.64, "guest_to_neighbours_A": {"Co": [1.63, 1.68], "Si": [2.01, 2.44], "Ti": [2.05]}, "guest_Voronoi_volume_A3": 8.2, "largest_move_of_the_host_A": 0.16, "guest_Bader_charge_e": -0.35, "segregation_energy_eV": -0.74}}, {"form": "interstitial, 0.2 Å from the plane", "such_places_per_nm2": 1.3, "r²SCAN": {"nearest_site_of_the_clean_cell_A": 1.43, "guest_to_neighbours_A": {"Co": [1.48], "N": [1.92], "Ti": [1.95, 2.03]}, "guest_Voronoi_volume_A3": 8.5, "largest_move_of_the_host_A": 0.14, "guest_Bader_charge_e": -0.32, "segregation_energy_eV": -0.7}}, {"form": "interstitial, 0.7 Å from the plane", "such_places_per_nm2": 1.3, "r²SCAN": {"nearest_site_of_the_clean_cell_A": 1.62, "guest_to_neighbours_A": {"Co": [1.58, 1.75], "Si": [1.95, 2.38], "Ti": [2.13]}, "guest_Voronoi_volume_A3": 8.7, "largest_move_of_the_host_A": 0.17, "guest_Bader_charge_e": -0.35, "segregation_energy_eV": -0.68}}, {"form": "interstitial, 0.3 Å from the plane", "such_places_per_nm2": 1.3, "r²SCAN": {"nearest_site_of_the_clean_cell_A": 1.46, "guest_to_neighbours_A": {"Co": [1.49], "N": [1.92], "Ti": [1.95, 2.15]}, "guest_Voronoi_volume_A3": 8.8, "largest_move_of_the_host_A": 0.14, "guest_Bader_charge_e": -0.32, "segregation_energy_eV": -0.68}}, {"form": "interstitial, 0.6 Å from the plane", "such_places_per_nm2": 1.3, "r²SCAN": {"nearest_site_of_the_clean_cell_A": 1.59, "guest_to_neighbours_A": {"Co": [1.56], "Si": [1.82], "Ti": [1.98, 2.38]}, "guest_Voronoi_volume_A3": 8.8, "largest_move_of_the_host_A": 0.1, "guest_Bader_charge_e": -0.41, "segregation_energy_eV": -0.64}}, {"form": "interstitial, 0.6 Å from the plane", "such_places_per_nm2": 1.3, "r²SCAN": {"nearest_site_of_the_clean_cell_A": 1.58, "guest_to_neighbours_A": {"Co": [1.54, 1.86], "Si": [2.0, 2.32], "Ti": [2.04]}, "guest_Voronoi_volume_A3": 8.8, "largest_move_of_the_host_A": 0.15, "guest_Bader_charge_e": -0.31, "segregation_energy_eV": -0.63}}], "lowest_form": {"segregation_energy_eV": {"r²SCAN": -0.74, "PBEsol": -0.65, "RPBE": -0.66}, "agreement": "The methods agree on the sign. In r²SCAN, PBEsol and RPBE the interface binds the guest. They span 0.09 eV, or 12% of the largest."}, "cohesion": {"method": "The cell is parted between its two materials by 13 Å of vacuum, with a dipole correction, and relaxed. The change in the work of separation is the guest's energy on the faces less that in its lowest form at the interface (Rice and Wang's measure), so a positive one strengthens it and a negative one embrittles it. This is ideal brittle parting, with no plasticity, and it matters only as far as the guest gathers there. r²SCAN relaxed 8 of the potential's forms on the faces. The two materials stay joined at the cell's second interface.", "lab_check": "This sort missed its lab check, of the sign of a guest's effect on adhesion. With the guest in the lowest form that counted on either face, r²SCAN (in some cases r²SCAN+rVV10) had the right sign in 12 of 13 cases where it lowers a measured adhesion, and in 6 of 11 where it raises one (3 of 11 before we found values on oxides' faces unsound, and stopped counting them). With the guest kept on the wire's face those were 9 of 13 and 9 of 11. Most of the measurements are loose, and a bare face can be far more reactive than a real one.", "doubts": ["Some of these results are doubtful; see the notes after them."], "with_the_guest_on_the_face_of_the_wire": {"form": "added, 1.2 Å beyond the outermost plane of the face of CoSi", "r²SCAN": {"guest_to_neighbours_A": {"Co": [1.67], "Si": [1.67]}, "largest_move_of_the_host_A": 0.09, "guest_Bader_charge_e": -0.57, "change_in_work_function_eV": -0.06, "segregation_energy_eV": -1.29}, "change_in_work_of_separation_eV_per_guest": {"r²SCAN": -0.56, "PBEsol": -0.33, "RPBE": -0.41}, "at_this_coverage": {"r²SCAN": {"J_m2": -0.12, "percent_of_the_clean_work": -9.8}}, "agreement": "The methods agree on the sign. In r²SCAN, PBEsol and RPBE it lowers the work of separation of the interface. They span 0.23 eV, or 41% of the largest."}, "with_the_guest_on_the_face_of_the_other_material": {"form": "added, 1.8 Å beyond the outermost plane of the face of TiN", "r²SCAN": {"guest_to_neighbours_A": {"Ti": [1.75]}, "largest_move_of_the_host_A": 0.29, "guest_Bader_charge_e": -0.52, "change_in_work_function_eV": 0.75, "segregation_energy_eV": -0.78}, "change_in_work_of_separation_eV_per_guest": {"r²SCAN": -0.04, "PBEsol": 0.36, "RPBE": 0.09}, "at_this_coverage": {"r²SCAN": {"J_m2": -0.01, "percent_of_the_clean_work": -0.7}}, "agreement": "In PBEsol and RPBE it raises the work of this parting, which isn't the easiest. In r²SCAN the value is within 0.05 eV of zero. They span 0.40 eV, or 111% of the largest."}, "notes_on_the_results": {"doubts": ["In r²SCAN and RPBE, on the faces, the cell without the guest is magnetic, which may be an artefact."]}}, "structure": {"about": "The lowest form at the interface, relaxed in r²SCAN, in Å, from the guest outwards. The interface is normal to z.", "cell": [[8.764, 0.0, 0.0], [0.0, 8.764, 0.0], [0.374, -0.217, 22.942]], "atoms": "H 0.00 0.00 0.00; Co -1.11 1.11 -0.44; Co 0.14 -1.09 -1.26; Si 1.10 1.28 -1.09; Ti -0.66 -1.12 1.59; N 0.84 0.35 2.10; Si -2.10 -1.13 -0.50; Si 2.32 -1.07 -0.56; Ti -0.61 1.80 1.99; N -2.12 0.38 2.12; Ti 2.29 -1.11 2.02; Co -2.03 -0.14 -2.56; Si 0.21 -0.16 -3.37; N 0.83 -2.55 2.07; Si -1.15 2.02 -2.56; Co 3.29 1.03 -0.27; Co 2.35 -0.09 -2.54; Co -1.16 -3.29 -0.41; Si 1.05 -3.23 -0.96; Ti 2.31 1.86 1.98; Co 0.19 3.34 -1.24; Si -3.33 1.14 -1.13; Si -1.15 -2.40 -2.58; Si -1.93 3.31 -0.29; N -2.11 -2.56 2.12; N 0.80 3.27 2.10; Co 1.11 2.08 -3.41; Si 2.46 3.35 -0.32; Ti -3.53 -1.09 2.00; Ti -3.51 1.83 1.48; Ti 0.82 0.34 4.17; N 3.78 0.40 1.93; Co 1.10 -2.32 -3.41; N -0.63 -1.11 4.16; N -2.08 3.26 2.02; Ti -0.60 -4.01 1.97; Co 3.30 -3.13 -0.16; Co -4.23 -1.07 -1.31; N -0.63 1.82 4.13; Si 3.26 2.03 -2.51; Ti -2.09 0.35 4.12; Si 3.23 -2.40 -2.54; Si -3.35 -3.22 -1.10; N 2.32 -1.11 4.11; Ti 0.82 -2.55 4.13; N 3.76 -2.61 1.85; Co -1.10 1.15 -4.70; N 2.31 1.82 4.14; Ti 2.29 -4.08 2.00; Co -3.30 2.06 -3.40; Si -1.97 -1.01 -4.75; Ti -2.09 -2.56 4.11; Co -3.29 -2.34 -3.43; Co -2.03 4.23 -2.52; Si -4.17 -0.17 -3.39; Ti 0.86 3.28 4.17; Si 0.23 4.22 -3.34; Si 2.40 -1.00 -4.74; Co -4.16 3.31 -1.12; Co 2.38 4.26 -2.46; N 3.86 3.26 2.15; N -3.55 -1.11 4.11; Ti -3.51 -4.04 1.58; Ti 3.78 0.38 4.14; Co 0.17 -1.05 -5.60; Ti -2.10 3.28 4.18; Si 1.04 1.20 -5.55; N -0.63 -4.03 4.12; N -3.53 1.81 4.24; Co -1.10 -3.25 -4.71; Co 3.28 1.16 -4.69; Ti 3.79 -2.59 4.08; Si -1.97 3.38 -4.74; N 2.32 -4.03 4.12; Si 2.41 3.39 -4.73; N 0.85 0.35 6.31; Ti -0.61 -1.11 6.34; Si 1.04 -3.20 -5.55; Ti 3.81 3.27 4.13; Co 0.17 3.33 -5.60; Ti -0.64 1.81 6.29; Co 3.27 -3.25 -4.68; Si -3.34 1.20 -5.55; N -2.09 0.36 6.37; N -3.53 -4.03 4.15; Si -4.17 4.19 -3.33; Ti 2.32 -1.13 6.28; N 0.85 -2.56 6.31; Ti 2.32 1.82 6.31; Co -4.22 -1.05 -5.60; N -2.09 -2.57 6.33; N 0.85 3.28 6.31; Co -2.02 -0.13 -6.88; Si -3.35 -3.21 -5.56; Co 2.35 -0.13 -6.87; Si -1.15 2.01 -6.94; Ti -3.56 -1.11 6.31; N 3.77 0.36 6.34; Si -1.15 -2.38 -6.93; N -2.09 3.29 6.35; Ti -0.61 -4.01 6.29; Ti -3.54 1.82 6.39; N 3.77 -2.56 6.22; Si 0.21 -0.18 -7.74; Co -4.22 3.33 -5.60; Ti 2.33 -3.99 6.30; Si 3.22 2.01 -6.93; Si 3.23 -2.38 -6.92; N 3.77 3.28 6.37; Co 1.08 2.05 -7.80; Co 1.09 -2.33 -7.78; Ti -3.57 -4.02 6.36; Co -2.02 4.24 -6.89; Co 2.36 4.24 -6.88; Ti 0.84 0.37 8.38; N -0.63 -1.13 8.39; N -0.62 1.82 8.37; Co -3.30 2.06 -7.79; N 2.35 -1.12 8.33; Co -3.29 -2.33 -7.77; Si -4.16 -0.17 -7.72; Ti -2.05 0.35 8.53; Si 0.22 4.19 -7.75; Ti 0.83 3.28 8.37; Ti 0.88 -2.56 8.62; N 2.26 1.83 8.60; Ti -2.08 -2.56 8.48; N -3.56 -1.11 8.36; Co -1.11 1.14 -9.09; Ti -2.04 3.29 8.46; N -0.62 -3.99 8.39; Ti 3.75 0.34 8.53; N -3.52 1.82 8.52; Si -1.98 -1.01 -9.14; Si 2.39 -1.00 -9.10; N 2.34 -4.00 8.33; Co -1.10 -3.26 -9.06; Co 3.28 1.15 -9.07; Si -4.16 4.19 -7.74; Ti 3.74 3.29 8.56; Si -1.97 3.36 -9.15; N -3.57 -4.00 8.39; Co 0.14 -1.04 -9.94; Si 2.41 3.37 -9.13; Ti 3.76 -2.55 9.01; Si 1.02 1.20 -9.97; Co 3.30 -3.25 -9.05; Si 1.04 -3.21 -9.90; Co 0.17 3.30 -10.00; Si -3.36 1.20 -9.96; Co -4.21 -1.02 -9.90; Co 1.51 1.87 10.62; Si 0.57 -0.35 10.89; Si -3.31 -3.21 -9.90; Co -3.16 1.86 10.49; Co 1.47 -2.49 10.94; Co -4.20 3.30 -10.00; Co 2.37 -0.11 -11.21; Co -2.05 -0.06 -11.28; Si -3.84 -0.43 10.89; Si -0.82 1.83 11.42; Co -2.94 -2.50 10.98; Si 0.60 4.09 10.88; Si -0.76 -2.57 11.46; Si 3.20 2.03 -11.36; Si 3.25 -2.35 -11.29; Co -2.01 4.22 -11.28; Si -3.80 4.15 10.87; Co 2.40 4.25 -11.23"}, "notes_on_the_results": {"doubts": ["r²SCAN gives CoSi moments here that are probably that functional's error, and which have moved its values at such interfaces by up to about 30%. So the other methods are the better guide.", "In r²SCAN, at the interface, the cell without the guest is magnetic, which may be an artefact."]}, "run_times": ["relaxations with the learned potential PET-MAD, which propose the guest's sites, 3 runs (128 to 168 atoms): 167 to 336 s each on 16 vCPUs (AMD EPYC, Intel Xeon).", "r²SCAN relaxation, 17 runs (128 to 169 atoms): 131 to 825 s each on 8 vCPUs (AMD EPYC, Intel Xeon).", "r²SCAN single point, with a search for lower electronic states, in the DFT code, 11 runs (128 to 169 atoms): 32 to 87 s each on one H200.", "r²SCAN single point, with a search for lower electronic states, in the DFT code, 3 runs (129 to 168 atoms): 524 to 9,244 s each on 16 vCPUs (AMD EPYC, Intel Xeon).", "PBEsol stresses of the perfect crystal, for its lattice, in the DFT code (8 atoms): 11 s on 16 vCPUs (AMD EPYC).", "PBEsol single point, with a search for lower electronic states, in the DFT code (129 atoms): 245 s on 16 vCPUs (Intel Xeon).", "PBEsol single point, with a search for lower electronic states, in the DFT code, 7 runs (128 to 169 atoms): 19 to 31 s each on one H200.", "RPBE stresses of the perfect crystal, for its lattice, in the DFT code (8 atoms): 11 s on 16 vCPUs (AMD EPYC).", "RPBE single point, with a search for lower electronic states, in the DFT code (129 atoms): 238 s on 16 vCPUs (AMD EPYC).", "RPBE single point, with a search for lower electronic states, in the DFT code (128 atoms): 24 s on one H100.", "RPBE single point, with a search for lower electronic states, in the DFT code, 6 runs (168 to 169 atoms): 20 to 34 s each on one H200.", "r²SCAN relaxation, 5 runs (168 to 169 atoms): 33 to 66 s each on one H200.", "r²SCAN relaxation, 5 runs (169 atoms): 1,022 to 1,689 s each on 16 vCPUs (AMD EPYC)."]}